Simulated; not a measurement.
{"formula": "KFeS2", "space_group": "C2/c", "property": "magnetic ground state among collinear orders", "method": {"name": "r²SCAN", "program": "dft", "known_error": "On insulators without a U in our tests, it told rightly whether a magnet has a net moment or is an antiferromagnet in 124 of 135, missed measured ordered moments by 0.4 μB on average, and gave an order to 9 of 22 that really have none. Its competing phases and elements may have used one too. Put on one zero, their energies agreed within 0.13 meV per atom in nine of ten, but about one magnetic run in fifty ended in another state."}, "notes": ["The moments are spins alone, and a site's is that within a sphere whose radius is about 0.4 of its atom's shortest bond."], "caution": "Some of these results are doubtful; see the notes after them.", "structure": {"cell": {"a": 7.086, "b": 11.338, "c": 5.42, "beta": 113.23}, "sites": [["K", "4e", 0, 0.1423, 0.25], ["Fe", "4e", 0, 0.5036, 0.25], ["S", "8f", 0.1949, 0.3911, 0.1067]], "relaxed_in": "r²SCAN", "starting_structure": "a measured one from the Crystallography Open Database"}, "values": {"magnetic_order": "antiferromagnetic", "kind_of_order_is_decided_in_this_method": true, "net_moment_μB_per_formula_unit": 0.0, "site_moments_μB": {"Fe": [3.24, -3.24]}, "list_of_orders": [{"order": "the ground state's order (spins opposed in all of the Fe–Fe pairs at 2.71 Å, all at 6.51 Å and all at 6.60 Å)", "energy_meV_per_magnetic_atom": -582}, {"order": "spins opposed in all of the Fe–Fe pairs at 2.71 Å, all at 6.51 Å and none at 6.60 Å", "energy_meV_per_magnetic_atom": -581}, {"order": "spins opposed in all of the Fe–Fe pairs at 2.71 Å, none at 6.51 Å and half at 6.60 Å", "energy_meV_per_magnetic_atom": -573}, {"order": "spins opposed in half of the Fe–Fe pairs at 2.71 Å, half at 6.51 Å and half at 6.60 Å", "energy_meV_per_magnetic_atom": -217}, {"order": "parallel spins", "energy_meV_per_magnetic_atom": 0}]}, "measured": ["The measured magnetic order is antiferromagnetic, with antiparallel neighbours along the iron chains, by neutron diffraction (quoted by Kiiamov et al., Molecules, 2022).", "The measured ordered moment of its Fe atoms is 2.43 μB (quoted by Li et al., Physical Review B, 2021).", "A real order can be non-collinear, or repeat over a longer distance than any of the few arrangements that are calculated.", "An ordered moment that is measured by neutrons includes the orbital part, and in an antiferromagnet is lowered by zero-point fluctuations of the spins, while a calculated one is the spin within a sphere."], "ground_state": {"method": "r²SCAN", "program": "dft", "energy_above_hull_meV_per_atom": 0}, "notes_on_the_results": {"notes": ["By their coarse meshes of k-points, the list's energies can be several meV off.", "Spins are opposed in all of the Fe–Fe pairs at 2.71 Å. The spins form alternating (001) layers, 2.5 Å apart.", "This is the lowest state found from 19 collinear starts. The list's distances and energies, per Fe, are from rougher runs with fewer k-points, on one structure close to the final one. With the two compared states relaxed and with the full k-points, this state lies 563 meV per Fe below parallel spins. The list leaves out further states, from +136 up. In the list, the state at 0 is a metal.", "Parallel spins stay a metal, where this order has a gap. They may have missed a filling of the orbitals that would give them one too, so the difference between the two may not be a coupling of the spins.", "Without a U, the gap in r²SCAN of a compound with moments on an open d shell can be several times too narrow."]}}